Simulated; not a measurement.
{"formula": "La2YRhO6", "space_group": "P2_1/c", "property": "point defect", "of": {"defect": "Y on Rh's site"}, "method": {"name": "r²SCAN supercell at one k-point, searched from several starting structures in PBEsol, corrected for its size, and set against HSE06's band edges", "program": "VASP 6.6.1, with our DFT code for the band edges and the permittivity, and pydefect 0.10.1 for the correction"}, "notes": ["Charges from +2 to −2 were calculated, in a supercell of 80 atoms whose images lie 11.4 Å apart. There, at one mean-value k-point, away from Γ, VASP relaxed 19 defect structures with PBEsol, and then, with r²SCAN, the best at each charge that the defect held. A relaxation stops, often at its first step in the second functional, once it is predicted to gain under 4 meV more in the first or 8 meV in the second, and that gain is counted. One that runs out of steps may have up to 50 meV left. The size correction (after Kumagai and Oba) uses a static permittivity of 21 to 23 by axis.", "An electron that might trap itself beside it wasn't sought. This Y has its usual valence at a charge of 0, so at −2 the last electrons may be trapped on the host's atoms beside it. Only the nearest neighbours are listed, so longer bonds may be left out.", "The remaining notes are on the crystal's structure and ground state.", "In our tests on compounds of Rh, Ir, Pd, Pt or Au with oxygen or a halogen, the gap in r²SCAN was typically 30 to 50% narrower than HSE06's, which may itself be too wide."], "caution": "Some of these results are doubtful; see the notes after them.", "structure": {"cell": {"a": 5.712, "b": 5.904, "c": 9.88, "beta": 124.25}, "sites": [["La", "4e", 0.2673, 0.0536, 0.7509], ["Y", "2a", 0, 0, 0], ["Rh", "2d", 0.5, 0, 0.5], ["O", "4e", 0.1536, 0.0382, 0.2612], ["O", "4e", 0.2649, 0.6949, 0.0554], ["O", "4e", 0.3678, 0.2098, 0.0563]], "relaxed_in": "r²SCAN", "starting_structure": "a calculated one from the Alexandria database"}, "values": {"stable_charges": null, "transition_levels": null, "formation_energy_with_fermi_level_at_valence_band_top_eV": null, "formation_energy_with_fermi_level_in_mid_gap_eV": null}, "ground_state": {"method": "r²SCAN", "program": "our DFT code", "energy_above_hull_meV_per_atom": 32, "magnetic_order": "none"}, "notes_on_the_results": {"notes": ["The band edges are HSE06's, by our DFT code, 3.6 eV apart. Aligned by the mean electrostatic potential, HSE06's valence-band top lies 0.99 eV below r²SCAN's, and its conduction-band bottom 0.57 eV above r²SCAN's, whose gap is 2.07 eV with the supercell's settings. Unless it is said below, a deep level stays put while those edges move, so its depth changes by that edge's shift.", "The defect's levels aren't settled, since at a charge of −2 a run didn't finish or didn't settle.", "The study goes on without counting those runs of the defect, so none of the numbers below is settled. As the Fermi level rises through the gap, the defect's charge goes from +1 to 0, then −1, then −2. (+1/0) lies 0.53 eV above the valence-band top and 3.10 eV below the conduction-band bottom: its hole traps itself on a single Rh (one with 6 O neighbours). That comes from the closed shell's own orbital, counted from the band edge, which avoids the self-interaction that spreads such a carrier. This level moves with that edge, so HSE06's shift is no part of its depth. This study doesn't try the perfect crystal, which may trap a hole as deeply by itself. (0/−1) lies 2.71 eV above the valence-band top and 0.92 eV below the conduction-band bottom. (−1/−2) lies 2.90 eV above the valence-band top and 0.73 eV below the conduction-band bottom.", "At a charge of 0, it has 6 O at 2.19 to 2.23 Å, where Rh had 6 O at 2.07 Å. At a charge of −1, with one unpaired electron and 81% of the atoms' spin on one Rh, it has 6 O at 2.20 to 2.25 Å, where Rh had 6 O at 2.07 Å. At a charge of −2, it has 7 O at 2.20 to 2.40 Å, where Rh had 6 O at 2.07 Å, and lies 0.3 Å off the site, and one O atom has moved 1.5 Å towards the defect's site. At a charge of +1 the defect has the trapped hole. 71% of its orbital is on one Rh. The Rh's 6 bonds to O, of 2.07 Å, shorten by between 0.01 and 0.07 Å.", "Formation energy, not settled: 0.12 eV with the Fermi level in mid-gap (−0.41 eV at the valence-band top and −1.52 eV at the conduction-band bottom), under the conditions of growth that favour the defect most, with chemical potentials, counted from the elements at 0 K, of −6.94 eV for Y and 0.00 eV for Rh, in equilibrium with solid La₂O₃ from the Materials Project, solid Y₂O₃ from the Materials Project and solid LaRhO₃ from the Materials Project. Where the energy is below zero, the defect would form until it had moved the Fermi level. These energies put the crystal 32 meV per atom above its competing phases of other formulas, so it is taken as level with them, which narrows the chemical potentials' range or fixes them.", "At a charge of −1 the defect can capture a hole from the valence-band top, which frees 2.71 eV. Its luminescence isn't settled, since its levels aren't, so these numbers are only for information. The atoms then move, by 2.7 amu^½ Å in mass-weighted distance, and give 1.30 eV to phonons, so the emission peaks at 1.41 eV. Of that relaxation, 0.15 eV is the correction for the cell's size, mostly for the ions' polarisation beyond it. The motion and its forces are only those within the cell. By the forces that set off that motion, the phonons' mean energy is 47 meV, and so the Huang–Rhys factor is 28. That makes the band 0.58 eV wide at half its height in the cold, and 0.69 eV at 300 K. The two states' parabolas cross 0.38 eV up, which is the classical barrier to capture without light. Any error in HSE06's gap passes into these energies.", "At a charge of −2 at least one starting structure didn't settle, or rearranged the whole cell, and is left out."], "on_the_method": {"known_error": "This sort of defect wasn't checked systematically, but donors' levels deeper than 0.1 eV were 0.4 eV from measured ones on average, and anion vacancies' 0.6 eV; formation energies were 0.5 eV off for Schottky and Frenkel pairs, nearly all in halides, and a like calculation of neutral oxygen vacancies was 0.8 eV off."}}, "run_times": {"this_property": ["Our DFT code, r²SCAN single point (20 atoms, 36 k-points): 19 s on 4 vCPUs (Intel Xeon).", "Our DFT code, HSE06 single point with band energies (20 atoms, 36 k-points, bands at 6 k-points): 3.5 min on 16 vCPUs (Intel Xeon).", "Our DFT code, r²SCAN single point with band energies (20 atoms, 80 k-points, bands at 4 k-points): 24 s on 4 vCPUs (Intel Xeon).", "Our DFT code, r²SCAN DFPT Γ-point phonons, permittivity and Born charges with their ground state (20 atoms, 60 k-points, further k-points of its own for the field's response): 96 s on 16 vCPUs (Intel Xeon).", "pydefect, finite-size charge corrections, 22 runs: 1 to 4 s each on 4 vCPUs (AMD EPYC), summing to 46 s.", "Its runs, timed or not, include those on the perfect crystal, and any on an element, but not those behind its hull of competing phases."]}}